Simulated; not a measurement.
{"material": "amorphous InGaZnO₄", "defect": "interstitial Ni", "method": "These results are calculated by density functional theory, in the hybrid HSE06 unless a key names another functional. The film is modelled by 6 periodic cells, with no surface, which were chosen from 8 for a low energy and a wide gap. First the learned potential PET-MAD-S 1.6 quenched them from the melt at about 60 K/ps, with springs to keep hot anions from pairing. r²SCAN then aged each by keeping whichever of over 100 local disturbances lowered it, and r²SCAN+rVV10 relaxed it to zero stress. Plain r²SCAN then relaxed its atoms once more. Each site is a random hollow of a cell. The film only relaxes about the defect, and isn't melted or annealed with it, so an impurity that was there during growth may be bonded otherwise. The search can move the defect by a bond or more, and to another place at each charge. Our plane-wave PAW DFT code relaxed each charge at fixed volume and spin, first in r²SCAN (500 eV) from distorted starts and from the neighbouring charges' structures, and then in HSE06 (450 eV) from the best of those, at the k-point (¼, ¼, ¼), with Γ too for the band edges. Spin–orbit coupling and zero-point motion are left out. Charged cells have Kumagai and Oba's correction, and vertical levels that of Gake et al., both in our own code, with the film's dielectric constants from perturbation theory in r²SCAN, at Γ in one to three of its cells.", "known_error": "In our tests, mostly on vacancies, H and main-group guests in oxides and nitrides, a site's thermodynamic level in HSE06 moved by 0.05 eV in VASP at the same structures (root mean square), by 0.2 in a cell four times as large, and by 0.2 with 60% more starts, which moved a mean of six sites by 0.1. Most hardly moved, and a few by 1 eV or more. Those starts moved HSE06's vertical levels by 0.4 eV, and formation energies in both HSE06 and r²SCAN by 0.2, apart from two sites in Si₃N₄. Where we compared them, HSE06's gaps of such cells lay from about 1.5 eV under measured ones (SiO₂ and AlN) to about 1 over (Nb₂O₅), so whether a level near an edge is in a real film's gap isn't settled.", "check_against_measurements": "In HSE06, eleven vertical levels in amorphous oxides were 0.9 eV from measured absorption, photoemission and detrapping energies (root mean square), which misses our bar of 0.6, though an absorption also has the attraction that these leave out. The error in a change was 1.2 eV, against 2.1 for predicting none. HSE06's thermodynamic levels in two silicate glasses failed against redox potentials in melts: under 80% of pairs were in order, and changes were worse than predicting none. A melt compensates each charge and these cells don't, and the errors follow the defect's charge, by about 1 eV for each unit.", "definitions": "A level is the Fermi level at which two relaxed charges are equal in energy, whatever barrier lies between them. A vertical level keeps the atoms of its first charge, and has no attraction between electron and hole. Each method's edges are its own highest filled and lowest empty levels of the same cell with nothing added. They can be tail states, and they and the film's own traps can lie on the miscoordinated atoms that a fast quench leaves. U is the level at which a charge gains an electron less that at which it loses one. It is given only at sites where every carrier is on or beside the defect, and the spin on the Ni changes in both steps with no bond between anions made or broken, so its mean needn't be the difference of the mean levels. A carrier counts as spread if under about half of it lies in a sphere of 15 atoms' volume. So small a cell can't hold a shallow, hydrogen-like state. A state with no unpaired electron is spin-restricted. Each method has its own state of each charge, which is the lowest that it found, except that one with a spread carrier has to be 0.7 eV lower to count, and one with a carrier trapped elsewhere 0.5 eV. Charges that weren't tried can be lower, as the film itself can trap further carriers. A bond is any contact within 0.45 Å of the covalent radii's sum that no third atom bridges at over 80°. Formation energies have the Fermi level at the method's own valence edge, and exchange atoms with fcc Ni. They leave out what the glass itself gained, where undoing the defect shows a gain. If the Ni held all the change, its formal valence would be the charge. An atom's spin or share is that in its Voronoi cell.", "charges_tried": ["+3", "+2", "+1", "0"], "charges_left_out_as_too_large_for_the_cell": ["+4"], "site": "1 of 6", "place_angstrom": [10.23, 10.58, 6.92], "the_host_cells_atoms_by_number_of_bonds_in_r2scan": {"Ga": {"4": 6, "5": 8, "6": 1}, "In": {"5": 6, "6": 9}, "O": {"2": 1, "3": 20, "4": 38, "5": 1}, "Zn": {"4": 11, "5": 3, "6": 1}}, "structure_before_relaxing_made_from_the_r2scan_host": {"lattice_angstrom": [[10.942, -0.154, -0.306], [-0.154, 10.827, 0.158], [-0.302, 0.157, 10.75]], "positions_angstrom": {"Ga1": [3.92, 10.62, 8.98], "Ga2": [4.67, 2.75, 1.48], "Ga3": [8.18, 0.43, 5.32], "Ga4": [5.01, 9.77, 6.33], "Ga5": [0.41, 10.18, 9.8], "Ga6": [4.98, 7.7, 8.51], "Ga7": [7.88, 6.59, 10.1], "Ga8": [2.89, 10.76, 1.01], "Ga9": [5.82, 5.01, 3.67], "Ga10": [0.45, 5.38, 10.34], "Ga11": [8.26, 3.6, 6.56], "Ga12": [8.92, 6.56, 2.73], "Ga13": [6.26, 7.88, 3.9], "Ga14": [7.44, 6.81, 6.64], "Ga15": [8.37, 9.06, 1.46], "In16": [-0.2, 1.94, 5.29], "In17": [5.55, 2.37, 5.08], "In18": [5.66, 10.84, 2.97], "In19": [5.35, 5.43, 0.11], "In20": [1.69, 7.91, 7.05], "In21": [1.86, 0.28, 6.72], "In22": [2.35, 1.67, 3.27], "In23": [3.07, 6.03, 2.58], "In24": [0.12, 4.09, 2.6], "In25": [2.75, 7.51, -0.29], "In26": [2.45, 4.02, 5.53], "In27": [0.57, 8.9, 2.4], "In28": [7.82, 9.44, 8.82], "In29": [8.68, 3.73, 10.2], "In30": [10.15, 1.23, 0.97], "O31": [9.84, 9.07, 9.24], "O32": [10.08, 5.34, 3.38], "O33": [4.79, 6.64, 4.02], "O34": [7.09, 9.92, 10.76], "O35": [3.82, 6.34, 9.24], "O36": [3.52, 3.52, 7.54], "O37": [9.29, 3.31, 8.1], "O38": [1.39, 9.42, 11.23], "O39": [9.79, 8.13, 3.26], "O40": [4.58, 4.26, 5.17], "O41": [9.6, 5.67, 9.81], "O42": [1.33, 4.12, 9.21], "O43": [6.87, 3.57, 4.03], "O44": [8.33, 0.29, 7.45], "O45": [0.33, 1.56, 7.42], "O46": [2.93, 1.9, 1.26], "O47": [1.66, 6.07, 0.93], "O48": [4.3, 7.04, 1.15], "O49": [4.81, 9.42, 4.46], "O50": [6.53, 3.07, 7.01], "O51": [3.78, 11.0, 7.17], "O52": [2.11, 4.25, 3.4], "O53": [8.77, 2.26, 5.42], "O54": [2.21, -0.34, 2.62], "O55": [9.93, 10.03, 1.48], "O56": [2.04, 1.89, 5.3], "O57": [8.43, 5.36, 6.09], "O58": [6.29, 0.52, 5.81], "O59": [7.02, 4.96, 10.36], "O60": [2.82, 0.84, 9.75], "O61": [5.72, 6.28, 7.21], "O62": [6.14, 7.41, 10.08], "O63": [4.22, 3.69, 10.53], "O64": [6.76, 8.94, 2.45], "O65": [2.45, 5.96, 6.43], "O66": [1.06, 6.87, 9.0], "O67": [7.18, 8.17, 5.47], "O68": [4.83, 4.52, 2.15], "O69": [5.95, 9.24, 7.88], "O70": [6.26, 1.79, 1.43], "O71": [7.18, 6.3, 3.23], "O72": [4.48, 1.68, 3.42], "O73": [1.47, 9.47, 5.53], "O74": [0.13, 1.08, 10.25], "O75": [8.47, 7.42, 11.72], "O76": [7.66, 0.65, 3.5], "O77": [-0.36, 7.47, 6.56], "O78": [9.75, 10.63, 5.23], "O79": [3.97, 8.96, 9.68], "O80": [1.44, 9.65, 8.36], "O81": [11.18, 1.84, 2.84], "O82": [5.44, 1.08, 9.13], "O83": [4.58, 10.18, 1.33], "O84": [0.31, 4.06, 5.92], "O85": [2.0, 7.68, 3.3], "O86": [8.15, 7.33, 8.29], "O87": [9.11, 3.06, 1.6], "O88": [3.84, 8.24, 6.88], "O89": [8.72, 1.49, -0.64], "O90": [0.32, 3.55, 0.58], "Zn91": [0.23, 3.51, 7.78], "Zn92": [1.79, 2.4, -0.31], "Zn93": [9.68, 1.3, 8.42], "Zn94": [5.19, 4.44, 7.19], "Zn95": [7.72, 2.47, 2.73], "Zn96": [6.65, 0.99, 10.67], "Zn97": [2.66, 5.19, 8.29], "Zn98": [6.65, 1.21, 7.69], "Zn99": [10.31, 8.85, 5.02], "Zn100": [5.57, 8.6, 0.63], "Zn101": [10.29, 5.62, 5.32], "Zn102": [4.0, 2.49, 9.1], "Zn103": [2.89, 9.17, 4.14], "Zn104": [4.2, 6.64, 5.83], "Zn105": [10.15, 7.34, 8.29], "Ni106": [10.23, 10.58, 6.92]}}, "gap_in_hse06_ev": 2.77, "gap_in_r2scan_ev": 1.57, "levels": [{"charges": "+3/+2", "above_valence_edge_in_hse06_ev": 0.2, "below_conduction_edge_in_hse06_ev": 2.57, "above_valence_edge_in_r2scan_ev": -0.13}, {"charges": "+2/+1", "above_valence_edge_in_hse06_ev": 2.89, "below_conduction_edge_in_hse06_ev": -0.12, "above_valence_edge_in_r2scan_ev": 1.83, "notes_on_hse06": ["Here it lies above the conduction edge, so charge +1 is at best metastable."]}, {"charges": "+1/0", "above_valence_edge_in_hse06_ev": null, "below_conduction_edge_in_hse06_ev": null, "above_valence_edge_in_r2scan_ev": 2.65, "notes_on_hse06": ["Here there is no value, as a carrier is spread over the cell at charge 0."]}], "vertical_levels": [{"from_charge": "+3", "to_charge": "+2", "above_valence_edge_in_hse06_ev": 1.55, "below_conduction_edge_in_hse06_ev": 1.22}, {"from_charge": "+1", "to_charge": "+2", "above_valence_edge_in_hse06_ev": 1.62, "below_conduction_edge_in_hse06_ev": 1.15}], "u_by_charge_in_hse06_ev": {"+2": 2.7}, "states_in_hse06": [{"charge": "+3", "unpaired_electrons": 1, "carriers": "on or beside the defect", "lowest_of_the_charges_tried_at_fermi_levels": "below 0.20 eV", "formation_energy_in_r2scan_ev": -2.45, "correction_included_in_hse06_ev": 1.77, "bonds_of_the_added_Ni": "O at 1.83, O at 1.89, O at 1.91, O at 1.93, O at 2.06 Å", "atoms_with_most_spin": [{"atom": "Ni106", "spin": 0.95}, {"atom": "O45", "spin": 0.13, "from_the_added_atom_angstrom": 2.1, "bonds": "Ni at 2.06, Zn at 2.07, In at 2.18, In at 2.22 Å"}], "other_minima": [{"uncorrected_energy_over_this_in_hse06_ev": 0.2, "unpaired_electrons": 3}], "unpaired_electrons_tried_in_either_method": [1, 3], "starts": {"HSE06": 2, "r²SCAN": 21}, "largest_force_ev_per_angstrom": 0.032, "relaxed_positions_of_atoms_that_moved_over_0.15_angstrom": {"Ga3": [8.14, 0.48, 5.16], "Ga5": [0.65, 10.4, 9.86], "Ga15": [8.44, 9.04, 1.61], "In20": [1.59, 7.96, 6.83], "In21": [2.01, 0.33, 6.56], "In28": [7.65, 9.33, 9.03], "In29": [8.67, 3.79, 10.35], "O31": [9.86, 9.45, 9.04], "O34": [7.12, 9.95, 10.91], "O39": [9.61, 8.15, 3.15], "O44": [8.45, 0.17, 7.61], "O45": [0.23, 1.4, 7.33], "O49": [4.93, 9.35, 4.5], "O60": [2.61, 0.59, 9.74], "O66": [1.12, 7.01, 8.87], "O67": [7.48, 8.06, 5.38], "O72": [4.45, 1.44, 3.62], "O73": [1.7, 9.55, 5.44], "O76": [7.78, 0.59, 3.36], "O78": [9.64, 10.45, 5.54], "O80": [0.86, 9.82, 8.01], "O89": [8.63, 1.57, -0.41], "Zn93": [9.49, 1.39, 8.8], "Zn99": [9.47, 8.54, 5.03], "Zn102": [4.23, 2.65, 8.93], "Zn103": [3.01, 9.14, 4.06], "Ni106": [10.02, 10.3, 7.42]}}, {"charge": "+2", "unpaired_electrons": 2, "carriers": "on or beside the defect", "lowest_of_the_charges_tried_at_fermi_levels": "above 0.20 eV", "formation_energy_in_r2scan_ev": -2.57, "correction_included_in_hse06_ev": 0.93, "bonds_of_the_added_Ni": "O at 1.96, O at 2.00, O at 2.03, O at 2.06, O at 2.20 Å", "atoms_with_most_spin": [{"atom": "Ni106", "spin": 1.71}], "unpaired_electrons_tried_in_either_method": [0, 2], "starts": {"HSE06": 1, "r²SCAN": 15}, "largest_force_ev_per_angstrom": 0.016, "relaxed_positions_of_atoms_that_moved_over_0.15_angstrom": {"Ga3": [8.13, 0.5, 5.09], "Ga5": [0.52, 10.28, 9.85], "In20": [1.62, 7.99, 6.86], "In21": [2.05, 0.34, 6.61], "In28": [7.7, 9.35, 8.99], "In29": [8.68, 3.79, 10.35], "In30": [10.13, 1.23, 1.13], "O31": [9.86, 9.26, 9.01], "O39": [9.61, 8.15, 3.14], "O44": [8.38, 0.23, 7.7], "O45": [0.27, 1.38, 7.3], "O49": [4.94, 9.34, 4.49], "O67": [7.47, 8.03, 5.38], "O72": [4.46, 1.42, 3.64], "O73": [1.69, 9.58, 5.45], "O76": [7.77, 0.62, 3.29], "O78": [9.6, 10.46, 5.41], "O80": [1.14, 9.76, 8.14], "O87": [9.15, 3.14, 1.73], "O89": [8.66, 1.57, -0.37], "Zn91": [0.16, 3.37, 7.84], "Zn93": [9.49, 1.37, 8.8], "Zn99": [9.45, 8.54, 5.02], "Ni106": [10.06, 10.29, 7.31]}}, {"charge": "+1", "unpaired_electrons": 1, "carriers": "on or beside the defect", "formation_energy_in_r2scan_ev": -0.74, "correction_included_in_hse06_ev": 0.32, "bonds_of_the_added_Ni": "O at 2.00, O at 2.03, O at 2.10, O at 2.30 Å", "atoms_with_most_spin": [{"atom": "Ni106", "spin": 0.99}], "other_minima": [{"uncorrected_energy_over_this_in_hse06_ev": 0.09, "unpaired_electrons": 3, "carriers": "some away from the defect"}], "unpaired_electrons_tried_in_either_method": [1, 3], "starts": {"HSE06": 3, "r²SCAN": 16}, "largest_force_ev_per_angstrom": 0.032, "relaxed_positions_of_atoms_that_moved_over_0.15_angstrom": {"Ga3": [8.12, 0.5, 5.19], "In20": [1.62, 7.99, 6.87], "In28": [7.71, 9.36, 8.95], "O39": [9.61, 8.15, 3.17], "O44": [8.34, 0.23, 7.61], "O67": [7.47, 8.05, 5.38], "O72": [4.48, 1.53, 3.53], "O73": [1.69, 9.6, 5.49], "O78": [9.64, 10.52, 5.4], "O80": [1.17, 9.7, 8.21], "Zn93": [9.64, 1.34, 8.58], "Zn99": [9.48, 8.58, 5.07], "Ni106": [9.94, 10.01, 7.3]}}, {"charge": "0", "unpaired_electrons": 2, "carriers": "some spread over the cell", "formation_energy_in_r2scan_ev": 1.91, "bonds_of_the_added_Ni": "O at 2.00, O at 2.04, O at 2.10, O at 2.27 Å", "atoms_with_most_spin": [{"atom": "Ni106", "spin": 1.02}], "other_minima": [{"uncorrected_energy_over_this_in_hse06_ev": 0.73, "unpaired_electrons": 0, "carriers": "on or beside the defect"}, {"uncorrected_energy_over_this_in_hse06_ev": 0.83, "unpaired_electrons": 0, "carriers": "on or beside the defect"}], "unpaired_electrons_tried_in_either_method": [0, 2], "starts": {"HSE06": 3, "r²SCAN": 18}, "largest_force_ev_per_angstrom": 0.024, "relaxed_positions_of_atoms_that_moved_over_0.15_angstrom": {"Ga3": [8.12, 0.49, 5.19], "In20": [1.62, 7.99, 6.87], "In28": [7.71, 9.36, 8.95], "O39": [9.6, 8.14, 3.17], "O44": [8.35, 0.23, 7.61], "O67": [7.46, 8.06, 5.38], "O73": [1.69, 9.6, 5.49], "O78": [9.64, 10.52, 5.4], "O80": [1.16, 9.7, 8.2], "Zn93": [9.65, 1.34, 8.57], "Zn99": [9.47, 8.58, 5.07], "Ni106": [9.95, 10.0, 7.31]}}]}